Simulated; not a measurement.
{"formula": "AlAsO4", "space_group": "I-4", "property": "point defect", "of": {"defect": "Al vacancy"}, "method": {"name": "r²SCAN supercell at one k-point, searched from several starting structures in PBEsol, corrected for its size, and set against HSE06's band edges", "program": "VASP 6.6.1, with our DFT code for the band edges and the permittivity, and pydefect 0.10.1 for the correction"}, "notes": ["Charges from +3 to −3 were calculated, in a supercell of 48 atoms whose images lie 10.2 Å apart. There, at one mean-value k-point, away from Γ, VASP relaxed 44 defect structures with PBEsol, and then, with r²SCAN, the best at each charge that the defect held. A relaxation stops, often at its first step in the second functional, once it is predicted to gain under 4 meV more in the first or 8 meV in the second, and that gain is counted. One that runs out of steps may have up to 50 meV left. The size correction (after Kumagai and Oba) uses a static permittivity of 3.9 to 4.4 by axis.", "Each charge's spin was chosen at a k-point that splits degenerate levels, and in PBEsol unless another came close there, so a higher one may be the true one. Only the nearest neighbours are listed, so longer bonds may be left out.", "The remaining notes are on the crystal's structure and ground state.", "A real form can lie above another if it is made at high pressure or temperature. DFT can also misrank two forms, as r²SCAN puts rutile above anatase, and hcp Co above bcc.", "The gap in r²SCAN is typically 20 to 30% too narrow, by our tests."], "caution": "Some of these results are doubtful; see the notes after them.", "values": {"stable_charges": null, "transition_levels": null, "formation_energy_with_fermi_level_at_valence_band_top_eV": null, "formation_energy_with_fermi_level_in_mid_gap_eV": null}, "structure": {"cell": {"a": 5.088, "c": 7.556}, "sites": [["Al", "2a", 0, 0, 0], ["As", "2c", 0, 0.5, 0.25], ["O", "8g", 0.1268, 0.2587, 0.126]], "relaxed_in": "r²SCAN", "starting_structure": "a calculated one from the Materials Project"}, "ground_state": {"method": "r²SCAN", "program": "our DFT code", "energy_above_hull_meV_per_atom": 13, "magnetic_order": "none"}, "notes_on_the_results": {"notes": ["The band edges are HSE06's, by our DFT code, 6.6 eV apart. Aligned by the mean electrostatic potential, HSE06's valence-band top lies 0.88 eV below r²SCAN's, and its conduction-band bottom 0.38 eV above r²SCAN's, whose gap is 5.35 eV with the supercell's settings. Unless it is said below, a deep level stays put while those edges move, so its depth changes by that edge's shift.", "The defect's levels aren't settled, since at a charge of +3, +2 and +1 the whole cell rearranged. Started from the same rearrangement, the perfect supercell gains nothing that matters in PBEsol, so the rearrangement is the defect's own, and reaches too far for this cell.", "The study goes on without counting those runs of the defect, so none of the numbers below is settled. As the Fermi level rises through the gap, the defect's charge goes from +2 to +1, then 0, then −1, then −2, then −3. (+2/+1) lies 0.71 eV above the valence-band top and 5.90 eV below the conduction-band bottom. (+1/0) lies 1.65 eV above the valence-band top and 4.96 eV below the conduction-band bottom. (0/−1) lies 3.18 eV above the valence-band top and 3.43 eV below the conduction-band bottom. (−1/−2) isn't settled: it comes out 3.62 eV above the valence-band top and 2.99 eV below the conduction-band bottom, but would move towards the trapped hole's level by as much as that one is too deep. The crossing (−1/−3) doesn't depend on that, and lies 4.98 eV above the valence-band top. (−2/−3) lies 6.35 eV above the valence-band top and 0.26 eV below the conduction-band bottom: its hole traps itself on a single O (one with 1 As neighbour). That comes from the closed shell's own orbital, counted from the band edge, which avoids the self-interaction that spreads such a carrier. This level moves with that edge, so HSE06's shift is no part of its depth.", "At a charge of −3, its 4 nearest O (at first 1.75 Å away) move about 0.35 Å outwards. At a charge of −1, with two unpaired electrons and 91% of the atoms' spin on four O, its 4 nearest O (at first 1.75 Å away) move about 0.1 Å inwards. At a charge of 0, with one unpaired electron and 90% of the atoms' spin on two O, its 4 nearest O (at first 1.75 Å away) move by up to 0.1 Å outwards and 0.4 Å inwards, and two O have formed a bond of 1.46 Å. At a charge of +1, with two unpaired electrons and 82% of the atoms' spin on two O, its 4 nearest O (at first 1.75 Å away) move by up to 0.4 Å outwards and 0.5 Å inwards, and two O have formed a bond of 1.45 Å. At a charge of +2, with one unpaired electron and 83% of the atoms' spin on one O, one O atom nearby moves 1.4 Å towards the site, and then has 2 O at 1.45 Å, while 3 other O atoms move 0.9 to 1.1 Å. At a charge of −2 the defect has the trapped hole. 83% of its orbital is on one O, with 9% on another O nearby. The first O's bond to As, of 1.63 Å, lengthens by 0.09 Å.", "Formation energy, not settled: 6.59 eV with the Fermi level in mid-gap (4.35 eV at the valence-band top and 0.03 eV at the conduction-band bottom), under the conditions of growth that favour the defect most, with a chemical potential, counted from the element at 0 K, of −7.06 eV for Al, in equilibrium with O₂ gas at 1000 K and 1 bar and solid AsO₂ from the Materials Project. Under the conditions that favour it least, it costs 1.00 eV more.", "At a charge of 0 the defect can capture an electron from the conduction-band bottom, which frees 3.43 eV. Its luminescence isn't settled, since its levels aren't, so these numbers are only for information. The atoms then move, by 6.4 amu^½ Å in mass-weighted distance, and give 3.05 eV to phonons, so the emission peaks at 0.39 eV. Of that relaxation, 0.33 eV is the correction for the cell's size, mostly for the ions' polarisation beyond it. The motion and its forces are only those within the cell. By the forces that set off that motion, the phonons' mean energy is 44 meV, and so the Huang–Rhys factor is 69. That makes the band 0.87 eV wide at half its height in the cold, and 1.04 eV at 300 K. The two states' parabolas cross 0.01 eV up, which is the classical barrier to capture without light. Any error in HSE06's gap passes into these energies.", "At a charge of +3, +2, +1 and −1 at least one starting structure didn't settle, or rearranged the whole cell, and is left out. At a charge of −1 or above, the vacancy's holes can bond the anions around it in many ways. So further starting structures brought those anions together, or moved one towards the empty site. The most promising new structures, if any, were also relaxed in r²SCAN, and count where it finds them clearly lower. A still lower one isn't ruled out.", "These further numbers aren't settled. States at a charge of +3, +2 and +1 aren't counted, since the whole cell rearranged. If they are counted, then by r²SCAN's own states, at +3, +2, +1, 0, −1, −2 and −3, without the trapped one, (+3/+1) lies 0.78 eV above the valence-band top, (+1/0) lies 2.09 eV above the valence-band top and the uncounted state at a charge of +2 misses being stable by 0.05 eV.", "The remaining notes are on the crystal's structure and ground state.", "The crystal lies 13 meV per atom above another structure of this formula, a measured one (COD 9008401) in space group P3_221."], "on_the_method": {"known_error": "This sort of defect wasn't checked systematically, but donors' levels deeper than 0.1 eV were 0.4 eV from measured ones on average, and anion vacancies' 0.6 eV; formation energies were 0.5 eV off for Schottky and Frenkel pairs, nearly all in halides, and a like calculation of neutral oxygen vacancies was 0.8 eV off."}}, "run_times": {"this_property": ["Our DFT code, r²SCAN single point (6 atoms, 5×5×5 k-mesh): 5 s on 4 vCPUs (AMD EPYC).", "Our DFT code, HSE06 single point (6 atoms, 4×4×4 k-mesh): 8 s on 16 vCPUs (AMD EPYC).", "Our DFT code, r²SCAN single point with band energies (6 atoms, 6×6×6 k-mesh, bands at 4 k-points): 5 s on 4 vCPUs (AMD EPYC).", "Our DFT code, r²SCAN DFPT Γ-point phonons, permittivity and Born charges with their ground state (6 atoms, 5×5×5 k-mesh, further k-points of its own for the field's response): 10 s on 16 vCPUs (AMD EPYC).", "pydefect, finite-size charge corrections, 61 runs: 1 to 4 s each on 4 vCPUs, summing to 2.5 min.", "Its runs, timed or not, include those on the perfect crystal, and any on an element, but not those behind its hull of competing phases."]}}